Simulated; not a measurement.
{"formula": "Nb3TeBr4Cl3", "space_group": "P3m1", "property": "spin–orbit splittings at the band edges", "method": {"name": "r²SCAN with spin–orbit coupling", "program": "dft", "known_error": "In our tests on 11 semiconductors with no atom heavier than tellurium, r²SCAN's split-off energies were typically 5% under the measured ones (in Carrier and Wei, arXiv:cond-mat/0403409), while its gaps are usually too narrow, and its spin splittings have had only one test against measurement (Sakano et al., arXiv:1205.3005)."}, "notes": ["The bands, and so the gap, were made self-consistent with spin–orbit coupling, with no atom moved.", "Coordinates of k are in the reciprocal axes of the conventional cell."], "caution": "Some of these results are doubtful; see the notes after them.", "values": {"r²SCAN_gap_without_the_coupling_eV": 0.92, "r²SCAN_gap_with_the_coupling_eV": 0.92, "valence_top_at": "near k = (0.46, 0, 0.04)", "conduction_bottom_at": "M", "valence_spin_splitting_meV": 6, "valence_spin_splitting_coefficient_α_eV_Å": 0.05, "conduction_spin_splitting_meV": 0, "conduction_spin_splitting_coefficient_α_eV_Å": "under 0.05"}, "structure": {"cell": {"a": 7.103, "c": 6.597}, "sites": [["Nb", "3d", 0.1362, 0.8638, 0], ["Te", "1a", 0, 0, 0.3199], ["Br", "1b", "1/3", "2/3", 0.7745], ["Br", "3d", 0.5013, 0.4987, 0.2148], ["Cl", "3d", 0.8358, 0.1642, 0.7657]], "relaxed_in": "r²SCAN+rVV10", "starting_structure": "a calculated one, made by putting other elements into a structure from the Materials Project or the Crystallography Open Database and relaxing it with the learned potential PET-OMat"}, "ground_state": {"method": "r²SCAN+rVV10", "program": "dft", "energy_above_hull_meV_per_atom": 2, "magnetic_order": "none"}, "notes_on_the_results": {"notes": ["r²SCAN's gap with the coupling, 0.92 eV, is well under HSE06's with spin–orbit coupling, 1.58, which can make the spin splittings many times too large.", "Without the coupling, neither edge is a threefold level that lies clear of the other bands, so no split-off energy is given.", "Spins at the valence edge: the band's two branches lie 5.9 meV apart. The edge lies 0.058 Å⁻¹ from M, where time reversal makes them meet, and 1.3 meV higher than the band there. Near M they part by 2αk, with a linear coefficient α of 0.05 eV Å roughly along [2 1 −3], under 0.05 along [0 1 0], and next to nothing at right angles to both. The spins turn the opposite way to k as k goes round the point, in Dresselhaus's pattern. Their component along any one axis makes up at most 83% of their squared length, with each direction of k weighted by its splitting squared. The points that are equivalent to it, or nearly, have other axes, and over them all the share is 42%. Rashba's pattern makes up 14% of the spins' squared length, with the same weights.", "Spins at the conduction edge: the band's two branches lie within 1 meV of each other. Near M they have no splitting that is linear in k, or one with a coefficient under 0.05 eV Å. The fit gives about 0.036, which is too small to be resolved here.", "The remaining notes are on the crystal's structure and ground state.", "At its size, the gap in r²SCAN+rVV10 is typically 20 to 40% too narrow, by our tests, and can be under half the real one."]}, "run_times": {"this_property": ["r²SCAN single point, 2 runs (11 atoms): 14 s (48 k-points) and 21 s (144 k-points) on 4 vCPUs (Intel Xeon).", "r²SCAN single point with band energies (11 atoms, 5×5×5 k-mesh, bands at 74 k-points): 13 s on 16 vCPUs (AMD EPYC).", "r²SCAN single point with band energies (11 atoms, 5×5×5 k-mesh, bands at 18 k-points): 22 s on 4 vCPUs (Intel Xeon).", "r²SCAN+SOC single point with band energies (11 atoms, 4×4×4 k-mesh, with a search for the band edges over many further k-points): 22 s on 16 vCPUs (AMD EPYC).", "Together these used 13 vCPU-minutes."]}}